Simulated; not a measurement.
{"formula": "Ba2Sr4Bi3F2", "space_group": "I4/mmm", "property": "electric field gradients and quadrupole couplings", "method": {"name": "r²SCAN+rVV10", "program": "dft", "known_error": "In our tests on 74 crystals, none a known magnet or with a U, 83 quadrupole couplings lay typically 10% from the measured ones, but small ones can be far off, and in four salts with nearly degenerate d orbitals Fe's Mössbauer splittings were mostly 1.6 to 3 times too large."}, "notes": ["The gradients are for atoms at rest. Vzz is the tensor's principal value of largest size. A coupling is the size of eQVzz/h, for the isotope's tabulated quadrupole moment Q (Stone, IAEA, INDC(NDS)-0833, 2021, and for Bi arXiv:2503.19488). A site's number counts its element's sites in the structure's order. The gradients are calculated with harder PAW data than usual, which can change the gradients at elements other than Bi by about a tenth.", "Spin–orbit coupling is left out, which can move the gradients at and beside Bi. In our tests it moved some heavy elements' by next to nothing, and Bi's in Bi₂Se₃ by over half.", "The gradients are those of the magnetic state, whose order, uneven filling of the orbitals or slight distortion can give a site a gradient or an asymmetry that the structure's symmetry forbids. Where it makes a site's atoms differ, the largest is given. An NQR line leaves out the hyperfine field of that order, which would split it."], "caution": "Some of these results are doubtful; see the notes after them.", "structure": {"cell": {"a": 5.139, "c": 27.444}, "sites": [["Ba", "4e", 0, 0, 0.299], ["Sr", "8g", 0, 0.5, 0.0809], ["Bi", "2a", 0, 0, 0], ["Bi", "4e", 0, 0, 0.1674], ["F", "4e", 0, 0, 0.4094]], "relaxed_in": "r²SCAN+rVV10", "starting_structure": "a calculated one from the Alexandria database"}, "values": {"sites": {"Ba": {"Vzz_1e21_V_per_m2": 2.92, "asymmetry": 0.0, "isotope": "137Ba", "quadrupole_coupling_size_MHz": 16.7, "highest_NQR_line_MHz": 8.34}, "Sr": {"Vzz_1e21_V_per_m2": 3.76, "asymmetry": 0.23, "isotope": "87Sr", "quadrupole_coupling_size_MHz": 27.7, "highest_NQR_line_MHz": 4.6}, "Bi1": {"Vzz_1e21_V_per_m2": -10.3, "asymmetry": 0.0, "Vzz_axis": "along c", "isotope": "209Bi", "quadrupole_coupling_size_MHz": 105, "highest_NQR_line_MHz": 17.5}, "Bi2": {"Vzz_1e21_V_per_m2": -3.56, "asymmetry": 0.0, "Vzz_axis": "along c (towards a neighbouring Ba)", "isotope": "209Bi", "quadrupole_coupling_size_MHz": 36.3, "highest_NQR_line_MHz": 6.05}, "F": {"Vzz_1e21_V_per_m2": -1.86, "asymmetry": 0.0}}}, "ground_state": {"method": "r²SCAN+rVV10", "program": "dft", "energy_above_hull_meV_per_atom": 62, "magnetic_order": "ferromagnetic", "kind_of_order_is_decided_in_this_method": false}, "notes_on_the_results": {"notes": ["By Löwdin's projections, Bi1's p orbital along the axis of Vzz holds 1.31 electrons, and the two across it 1.34 each on average; Bi2's p orbital along the axis of Vzz holds 1.32 electrons, and the two across it 1.31 each on average. These counts move charge from anions to cations, so they compare only between sites with like neighbours, and to about 0.03 electron. In our tests an imbalance of under 0.2 electron followed the gradient poorly.", "At Ba, Sr and F, a coarser mesh of k-points may change the gradient by up to a quarter, or by 0.04 × 10²¹ V/m² where it is small.", "The remaining notes are on the crystal's structure and ground state.", "The magnetic order is undecided, since no order with opposed spins was tried. DFT often gives a metal weak moments that the real one lacks, so this one's may not be real."]}, "run_times": {"this_property": ["r²SCAN+rVV10 single point with electric field gradients, 2 runs (11 atoms, spin-polarised, 800 eV cutoff): 97 s (256 k-points) and 2.2 min (675 k-points) on 16 vCPUs (AMD EPYC).", "r²SCAN+rVV10 single point (11 atoms, 256 k-points, spin-polarised): 33 s on 16 vCPUs (AMD EPYC).", "Together these used 70 vCPU-minutes."]}}